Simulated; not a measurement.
{"formula": "Sr2InGe", "space_group": "P2_1/m", "property": "Bader charges", "method": {"name": "r²SCAN, with Bader's analysis of the density", "program": "our DFT code", "known_error": "In our tests on over 100 crystals, our DFT code's and VASP's mean charges of an element differed by 0.01 e in the median, and by about 0.3 e at most, in perchlorates, where our DFT code's match a calculation with all the electrons."}, "notes": ["A Bader charge is not an oxidation state: in a salt it's usually smaller, and in an alloy it also counts how the atoms share the space.", "Our own script averages the atoms' charges, and gives any maximum of the density on a bond between two like atoms of a non-metal or metalloid to those atoms.", "Electrons between the atoms, as in an electride, count as an atom's unless the density has a maximum there."], "structure": {"cell": {"a": 6.501, "b": 4.459, "c": 9.428, "beta": 107.62}, "sites": [["Sr", "2e", 0.1958, 0.25, 0.4217], ["Sr", "2e", 0.7207, 0.25, 0.9384], ["In", "2e", 0.6385, 0.25, 0.2844], ["Ge", "2e", 0.148, 0.25, 0.7859]], "relaxed_in": "r²SCAN", "starting_structure": "a calculated one from the Alexandria database"}, "values": {"mean_charges_e": {"Sr": 1.33, "In": -1.05, "Ge": -1.61}, "mean_basin_volumes_Å3": {"Sr": 22.7, "In": 43.2, "Ge": 41.6}}, "ground_state": {"method": "r²SCAN", "program": "our DFT code", "energy_above_hull_meV_per_atom": 15, "magnetic_order": "none"}, "run_times": {"this_property": ["Our DFT code, r²SCAN single point with Bader charges (8 atoms, 336 k-points): 15 s on 16 vCPUs (AMD EPYC)."]}}